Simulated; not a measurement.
{"formula": "CdBeTe2", "space_group": "Cm", "property": "second-order optical susceptibility", "method": {"name": "r²SCAN perturbation theory to third order, for the electrons at low frequency with the ions held, on the structure from r²SCAN+rVV10", "program": "The DFT code, with our own scripts for the figures over directions", "known_error": "In our tests on 17 crystals with gaps over 1.5 eV in r²SCAN, a main entry was typically 15% from the one measured with infrared light and at worst 3 times it, in NaNO₂, and small entries were far rougher."}, "notes": ["The response has local fields but no excitons, and keeps r²SCAN's own gap, which is about 2.1 eV on its k-mesh, though a mesh can miss the band edges.", "d is half of χ⁽²⁾, in Voigt's notation with x along a, y along b and z normal to both. Symmetry, and Kleinman's at low frequency, gives the entries that aren't listed, and all change sign in the inverted crystal.", "A powder's d is Kurtz and Perry's root mean square over orientations, which ignores phase matching. The largest d is a size, without its sign.", "The values leave out spin–orbit coupling.", "The remaining notes are on the crystal's structure and ground state.", "The gap in r²SCAN+rVV10 is typically 20 to 30% too narrow, by our tests.", "With spin–orbit coupling a gap in r²SCAN+rVV10 is usually too narrow, so it needn't be nearer the real one than the gap without."], "structure": {"cell": {"a": 14.109, "b": 4.234, "c": 7.558, "beta": 98.94}, "sites": [["Cd", "2a", 0, 0, 0], ["Cd", "2a", 0.2404, 0, 0.7276], ["Be", "2a", 0.4896, 0, 0.4739], ["Be", "2a", 0.7484, 0, 0.2456], ["Te", "2a", 0.2011, 0, 0.0803], ["Te", "2a", 0.4409, 0, 0.7684], ["Te", "2a", 0.665, 0, 0.5077], ["Te", "2a", 0.9244, 0, 0.3226]], "relaxed_in": "r²SCAN+rVV10", "starting_structure": "a calculated one from the Alexandria database"}, "values": {"powder_d_pm_per_V": 25.7, "largest_d_with_pump_and_harmonic_polarised_alike_pm_per_V": 44.0, "light_polarised_for_that_d": "at θ = 29° from z and φ = 180° from x", "d_pm_per_V": {"d11": 30.8, "d32": -22.6, "d13": -22.0, "d33": 21.2, "d31": 14.5, "d12": -12.3}, "refractive_indices_for_light_polarised": {"along b": 2.682, "at θ = 84° from z and φ = 0° from x": 2.684, "at θ = 6° from z and φ = 180° from x": 2.766}, "miller_ratio_pm_per_V": 0.101}, "ground_state": {"method": "r²SCAN+rVV10", "program": "dft", "energy_above_hull_meV_per_atom": 38, "magnetic_order": "none"}, "notes_on_the_results": {"notes": ["Miller's ratio is the powder's d over the cube of the mean linear susceptibility. The run bounds its own numerical error at 0.02 pm/V in an entry of d.", "The remaining notes are on the crystal's structure and ground state.", "Another structure of this formula, one built by analogy in space group I-42d, lies 20 meV per atom below the crystal."]}, "run_times": {"this_property": ["r²SCAN DFPT Raman tensors and χ⁽²⁾ with their ground state (8 atoms, 108 k-points, 726-point k-mesh for the density and further k-points of its own for the field's response): 5.9 min on 16 vCPUs (AMD EPYC)."]}}